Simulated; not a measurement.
{"material": "Cu(001) on Sc₂Si₂O₇(110) (thortveitite structure)", "family": "metal films on oxides and halides", "design": {"metal": "Cu(001)", "substrate": "Sc2Si2O7(110)"}, "interface": "Cu(001) on Sc₂Si₂O₇(110) (thortveitite structure)", "metal_structure": "fcc", "model": "A clean film on a clean face, at 0 K. It is strained to a common cell with at least six of its atoms to a layer, and never to a smaller one or a multiple of that, even where the two lattices match, so it usually meets the face at many different sites. The work of adhesion is the work to part them, or twice the metal's surface energy if that is less. The contact angle follows from it by the Young–Dupré equation.", "method": "r²SCAN+rVV10 with PAW at 450 eV, in the DFT code. The learned potential PET-MAD searched for the face's reconstruction and the film's placing, and DFT relaxed the lowest that it found, with the ceramic's lower half held and the film's outer layers rigid. There is no dipole correction. Each material's crystal and surface energy, and an insulator's band edges, were calculated once beforehand, and aren't among this design's timed runs.", "check_against_measurements": {"summary": "The work of adhesion was compared with published wetting, mostly read at second hand (Harding 1970, Ogino 1973, Li 1992, Gladkikh 2015, and others). Nearly all is of liquid drops, whose works were divided by 0.78, the median ratio of the liquids' measured tensions to the calculated surface energies. On 46 pairs, changes were 0.73 J/m² off, against 0.84 for predicting none, but changes of substrate alone were no better than predicting none, and Fe, Co and Ni on silica came out about 1 J/m² too low. So the least change is supported only for a change of metal. A single contact angle, fitted to all pairs, does better, at 0.60. Pairs that reacted in the laboratory were left out, though some are allowed here, such as Ti on MgO. The angle was not scored, and the height and the barrier are unchecked. Three pairs that were found later, on Y₂O₃ and BaTiO₃, were missed by 0.4 to 0.6 J/m², and leave those figures nearly as they are. Only 16 of the listed crystals were compared, so the rest are unchecked, as are films of Sb, Bi and compounds.", "properties": {"work of adhesion": {"bar": "missed, with an error in a change of 0.73 J/m² where at most 0.45 was allowed, and 73% of signs right where 80% were needed", "least_change_taken_as_resolved": "0.8 J/m²"}}, "failed": {"a work of adhesion's change between two substrates": "an error in a change of 0.68 J/m², against a bar of 0.45 and 0.60 for predicting no change"}}, "work_of_adhesion_J_per_m2": 0.79, "work_to_part_J_per_m2": 0.79, "work_to_part_before_sides_relax_J_per_m2": 0.95, "work_to_part_by_PET_MAD_J_per_m2": 0.58, "given_back_as_sides_relax_J_per_m2": {"film": 0.05, "ceramic": 0.11}, "contact_angle_degrees": 127, "metal_surface_energy_J_per_m2": 2.02, "ceramic_surface_energy_mean_of_both_faces_J_per_m2": 1.24, "first_layer_above_highest_ceramic_atom_angstrom": 1.97, "first_layer_to_nearest_ceramic_atom": {"Cu–O": {"least_angstrom": 2.12, "mean_angstrom": 2.58, "film_atoms": 12, "film_atoms_near_the_least": 6, "near_means_within_angstrom": 0.35}, "Cu–Sc": {"least_angstrom": 2.75, "mean_angstrom": 3.23, "film_atoms": 12, "film_atoms_near_the_least": 5, "near_means_within_angstrom": 0.35}, "Cu–Si": {"least_angstrom": 3.01, "mean_angstrom": 3.58, "film_atoms": 12, "film_atoms_near_the_least": 4, "near_means_within_angstrom": 0.35}}, "in_the_top_angstrom_of_a_cell_of_the_bare_face": "2 O, 1 Sc and 1 Si", "area_angstrom2": 74.3, "film_principal_strains": [0.001, -0.0248], "angle_as_laid_between_film_shortest_in_plane_bond_and_face_shortest_repeat_degrees": 44.5, "k_mesh": [4, 3, 1], "electron_barrier_with_HSE06_edges_eV": 1.82, "ceramic_HSE06_gap_on_its_mesh_eV": 6.42, "barrier_range_over_the_middle_atoms_eV": 0.3, "barrier_definition": "The bulk's HSE06 conduction edge, lined up on the electrostatic potential at the slab's middle atoms, less the slab's r²SCAN+rVV10 Fermi level. The range is the span of those atoms' line-ups. That span is between single sites of a thin, relaxed slab, and isn't the mean's error. In 173 test designs the innermost atoms alone moved the mean by at most about 0.25 eV.", "bulk_HSE06_and_r2SCAN_edges_seconds_on_16_CPUs": 15, "crystals": ["Sc₂Si₂O₇ is indexed in C2/m, with a = 6.503 Å, b = 8.477 Å, c = 4.677 Å, β = 102.8°, as DFT relaxed it. It started from the Crystallography Open Database's entry 1528085, which PET-MAD relaxed first."], "structure_relaxed_by_PET_MAD": {"cell_angstrom": [[-5.395, 5.293, 0.0], [-8.635, -5.293, 0.0], [0.0, 0.0, 27.702]], "elements": ["O", "O", "O", "O", "O", "O", "Sc", "Sc", "Sc", "Si", "Si", "Si", "O", "O", "O", "O", "O", "O", "O", "O", "O", "Si", "Si", "Si", "Sc", "Sc", "Sc", "O", "O", "O", "O", "O", "O", "O", "O", "O", "O", "O", "O", "Sc", "Sc", "Sc", "Si", "Si", "Si", "O", "O", "O", "O", "O", "O", "O", "O", "O", "Si", "Si", "Si", "Sc", "Sc", "Sc", "O", "O", "O", "O", "O", "O", "Cu", "Cu", "Cu", "Cu", "Cu", "Cu", "Cu", "Cu", "Cu", "Cu", "Cu", "Cu", "Cu", "Cu", "Cu", "Cu", "Cu", "Cu", "Cu", "Cu", "Cu", "Cu", "Cu", "Cu", "Cu", "Cu", "Cu", "Cu", "Cu", "Cu", "Cu", "Cu", "Cu", "Cu", "Cu", "Cu", "Cu", "Cu", "Cu", "Cu", "Cu", "Cu", "Cu", "Cu", "Cu", "Cu", "Cu", "Cu"], "positions_angstrom": [[-7.572, 2.841, 5.71], [-2.895, 2.841, 5.71], [-6.854, -2.453, 5.71], [-4.588, 0.569, 5.5], [-8.546, -4.725, 5.5], [-9.265, 0.569, 5.5], [-1.323, -0.685, 6.15], [-10.676, -0.685, 6.15], [-6.0, -0.685, 6.15], [-8.347, 1.584, 6.372], [-3.671, 1.584, 6.372], [-7.629, -3.709, 6.372], [-7.261, 0.571, 7.137], [-2.584, 0.571, 7.137], [-11.938, 0.571, 7.137], [-9.28, 2.179, 7.575], [-4.604, 2.179, 7.575], [-8.562, -3.114, 7.575], [-6.113, 4.307, 8.031], [-10.071, -0.987, 8.031], [-5.395, -0.987, 8.031], [-5.221, 3.122, 8.72], [-9.18, -2.172, 8.72], [-4.503, -2.172, 8.72], [-6.827, 0.227, 9.165], [-2.15, 0.227, 9.165], [-11.504, 0.227, 9.165], [-3.306, -1.49, 9.593], [-4.024, 3.803, 9.593], [-7.982, -1.49, 9.593], [-6.17, 2.132, 9.595], [-10.129, -3.162, 9.595], [-5.452, -3.162, 9.595], [-8.199, 0.975, 10.614], [-3.538, 0.975, 10.618], [-7.5, -4.324, 10.604], [-6.46, 4.666, 10.798], [-10.403, -0.631, 10.788], [-5.723, -0.662, 10.755], [-7.57, 2.903, 11.092], [-11.528, -2.391, 11.065], [-6.839, -2.41, 11.066], [-4.464, -0.001, 11.536], [-13.814, 0.021, 11.556], [-9.106, -0.008, 11.542], [-3.593, -1.153, 12.301], [-4.314, 4.146, 12.301], [-8.226, -1.187, 12.258], [-5.088, 1.001, 12.638], [-8.94, -4.24, 12.691], [-9.617, 1.002, 12.697], [-7.079, 2.62, 13.151], [-11.048, -2.693, 13.087], [-6.324, -2.78, 13.118], [-6.027, 1.555, 13.827], [-9.954, -3.678, 13.817], [-10.614, 1.535, 13.846], [-2.911, -1.421, 14.218], [-12.283, -1.497, 14.188], [-7.553, -1.516, 14.149], [-9.74, 2.496, 14.836], [-5.056, 2.408, 14.808], [-9.081, -2.685, 14.77], [-6.816, 0.318, 14.519], [-2.084, 0.387, 14.515], [-11.3, 0.252, 14.563], [-12.356, -1.853, 16.949], [-14.178, -0.158, 16.869], [-15.924, -1.847, 16.919], [-17.613, -3.587, 16.695], [-19.367, -5.387, 16.646], [-16.045, 1.605, 16.808], [-17.732, -0.153, 16.885], [-19.484, -1.87, 16.708], [-21.168, -3.638, 16.833], [-14.056, -3.558, 16.752], [-21.2, -0.064, 16.64], [-22.953, -1.888, 16.702], [-10.604, -1.858, 18.58], [-12.427, -0.086, 18.611], [-14.159, -1.89, 18.643], [-15.88, -3.663, 18.552], [-17.59, -5.38, 18.464], [-14.259, 1.667, 18.593], [-15.958, -0.099, 18.629], [-17.707, -1.893, 18.606], [-19.375, -3.638, 18.556], [-17.756, 1.645, 18.621], [-19.506, -0.088, 18.545], [-21.199, -1.833, 18.525], [-12.411, -1.87, 20.421], [-14.209, -0.105, 20.421], [-15.918, -1.87, 20.421], [-17.627, -3.634, 20.421], [-19.336, -5.398, 20.421], [-16.007, 1.66, 20.421], [-17.716, -0.105, 20.421], [-19.426, -1.87, 20.421], [-21.135, -3.634, 20.421], [-14.12, -3.634, 20.421], [-21.224, -0.105, 20.421], [-22.933, -1.87, 20.421], [-10.657, -1.87, 22.202], [-12.455, -0.105, 22.202], [-14.164, -1.87, 22.202], [-15.874, -3.634, 22.202], [-17.583, -5.398, 22.202], [-14.253, 1.66, 22.202], [-15.963, -0.105, 22.202], [-17.672, -1.87, 22.202], [-19.381, -3.634, 22.202], [-17.761, 1.66, 22.202], [-19.47, -0.105, 22.202], [-21.179, -1.87, 22.202]]}, "structure_relaxed_by_DFT": {"cell_angstrom": [[-5.395, 5.293, 0.0], [-8.635, -5.293, 0.0], [0.0, 0.0, 27.702]], "elements": ["O", "O", "O", "O", "O", "O", "Sc", "Sc", "Sc", "Si", "Si", "Si", "O", "O", "O", "O", "O", "O", "O", "O", "O", "Si", "Si", "Si", "Sc", "Sc", "Sc", "O", "O", "O", "O", "O", "O", "O", "O", "O", "O", "O", "O", "Sc", "Sc", "Sc", "Si", "Si", "Si", "O", "O", "O", "O", "O", "O", "O", "O", "O", "Si", "Si", "Si", "Sc", "Sc", "Sc", "O", "O", "O", "O", "O", "O", "Cu", "Cu", "Cu", "Cu", "Cu", "Cu", "Cu", "Cu", "Cu", "Cu", "Cu", "Cu", "Cu", "Cu", "Cu", "Cu", "Cu", "Cu", "Cu", "Cu", "Cu", "Cu", "Cu", "Cu", "Cu", "Cu", "Cu", "Cu", "Cu", "Cu", "Cu", "Cu", "Cu", "Cu", "Cu", "Cu", "Cu", "Cu", "Cu", "Cu", "Cu", "Cu", "Cu", "Cu", "Cu", "Cu", "Cu", "Cu"], "positions_angstrom": [[-7.572, 2.841, 5.71], [-2.895, 2.841, 5.71], [-6.854, -2.453, 5.71], [-4.588, 0.569, 5.5], [-8.546, -4.725, 5.5], [-9.265, 0.569, 5.5], [-1.323, -0.685, 6.15], [-10.676, -0.685, 6.15], [-6.0, -0.685, 6.15], [-8.347, 1.584, 6.372], [-3.671, 1.584, 6.372], [-7.629, -3.709, 6.372], [-7.261, 0.571, 7.137], [-2.584, 0.571, 7.137], [-11.938, 0.571, 7.137], [-9.28, 2.179, 7.575], [-4.604, 2.179, 7.575], [-8.562, -3.114, 7.575], [-6.113, 4.307, 8.031], [-10.071, -0.987, 8.031], [-5.395, -0.987, 8.031], [-5.221, 3.122, 8.72], [-9.18, -2.172, 8.72], [-4.503, -2.172, 8.72], [-6.827, 0.227, 9.165], [-2.15, 0.227, 9.165], [-11.504, 0.227, 9.165], [-3.306, -1.49, 9.593], [-4.024, 3.803, 9.593], [-7.982, -1.49, 9.593], [-6.17, 2.132, 9.595], [-10.129, -3.162, 9.595], [-5.452, -3.162, 9.595], [-8.207, 0.977, 10.577], [-3.538, 0.977, 10.584], [-7.502, -4.323, 10.552], [-6.46, 4.663, 10.766], [-10.403, -0.634, 10.767], [-5.723, -0.663, 10.727], [-7.582, 2.906, 11.108], [-11.54, -2.385, 11.088], [-6.848, -2.41, 11.079], [-4.47, 0.011, 11.516], [-13.824, 0.042, 11.525], [-9.108, -0.002, 11.525], [-3.604, -1.137, 12.283], [-4.325, 4.184, 12.288], [-8.219, -1.171, 12.236], [-5.1, 1.056, 12.573], [-8.964, -4.145, 12.58], [-9.618, 1.032, 12.656], [-7.104, 2.625, 13.132], [-11.084, -2.68, 13.09], [-6.326, -2.772, 13.094], [-6.032, 1.568, 13.791], [-9.952, -3.659, 13.77], [-10.614, 1.541, 13.819], [-2.92, -1.413, 14.228], [-12.312, -1.472, 14.206], [-7.548, -1.507, 14.15], [-9.744, 2.499, 14.805], [-5.071, 2.424, 14.765], [-9.071, -2.679, 14.718], [-6.793, 0.316, 14.471], [-2.015, 0.359, 14.441], [-11.304, 0.266, 14.527], [-12.366, -1.837, 16.931], [-14.177, -0.128, 16.851], [-15.915, -1.831, 16.881], [-17.604, -3.581, 16.675], [-19.375, -5.378, 16.656], [-16.05, 1.647, 16.824], [-17.715, -0.128, 16.851], [-19.468, -1.84, 16.699], [-21.161, -3.605, 16.805], [-14.058, -3.562, 16.739], [-21.211, -0.062, 16.642], [-22.96, -1.864, 16.692], [-10.612, -1.839, 18.56], [-12.436, -0.062, 18.581], [-14.164, -1.87, 18.612], [-15.877, -3.641, 18.519], [-17.59, -5.36, 18.45], [-14.255, 1.683, 18.565], [-15.955, -0.084, 18.599], [-17.699, -1.871, 18.572], [-19.372, -3.619, 18.522], [-17.762, 1.662, 18.596], [-19.491, -0.077, 18.52], [-21.192, -1.824, 18.502], [-12.41, -1.853, 20.378], [-14.208, -0.089, 20.378], [-15.917, -1.853, 20.378], [-17.626, -3.618, 20.378], [-19.335, -5.382, 20.378], [-16.006, 1.676, 20.378], [-17.715, -0.089, 20.378], [-19.424, -1.853, 20.378], [-21.134, -3.618, 20.378], [-14.119, -3.618, 20.378], [-21.223, -0.089, 20.378], [-22.932, -1.853, 20.378], [-10.656, -1.853, 22.158], [-12.454, -0.089, 22.158], [-14.163, -1.853, 22.158], [-15.872, -3.618, 22.158], [-17.582, -5.382, 22.158], [-14.252, 1.676, 22.158], [-15.962, -0.089, 22.158], [-17.671, -1.853, 22.158], [-19.38, -3.618, 22.158], [-17.76, 1.676, 22.158], [-19.469, -0.089, 22.158], [-21.178, -1.853, 22.158]]}, "run_times": ["search of a film's placings with PET-MAD (114 atoms): 103 s on 16 vCPUs (AMD EPYC).", "r²SCAN+rVV10 relaxation of a slab, 5 runs (48 to 114 atoms): 43 to 313 s each on 16 vCPUs (AMD EPYC, Intel Xeon).", "r²SCAN+rVV10 levels of a slab (114 atoms): 150 s on 16 vCPUs (AMD EPYC)."]}